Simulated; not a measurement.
{"formula": "Sr2PdSn2O8", "space_group": "C2/m", "property": "relaxed structure and formation energy", "method": {"name": "r²SCAN", "program": "dft", "known_error": "On oxides and halides in our tests, it missed measured formation enthalpies by 0.07 eV per atom and volumes by 1% on average. Its competing phases and elements may have used one too. Put on one zero, their energies agreed within 0.13 meV per atom in nine of ten, but about one magnetic run in fifty ended in another state."}, "notes": ["A learned potential took the relaxation's first steps, and DFT finished it. No distortion of lower symmetry was looked for, except any that an order of spins or orbitals brings, so the crystal may be unstable against one.", "The values with spin–orbit coupling rest on a further run, with no atom moved. All the others leave it out.", "The hull is built from a list of measured and predicted phases of these elements, in the same method. Most of those were relaxed by a learned potential and then loosely by DFT, which in a few left the potential's cell as it was.", "In our tests the cohesive energies of 22 transition metals missed by 0.4 eV per atom on average, and a compound carries its elements' errors in proportion.", "A label such as O1 counts that element's sites, in the structure's order.", "Our list of phases has no other structure of this formula, so none was compared.", "The gap of an oxide of Zn, Cd, In or tetravalent Sn in r²SCAN is often half the real one."], "values": {"formation_energy_eV_per_atom": -2.029, "energy_above_hull_meV_per_atom": 0, "cohesive_energy_eV_per_atom": 4.87, "band_gap_eV": 2.43, "gap_is_direct": true, "least_direct_gap_eV": 2.43, "density_g_per_cm3": 5.7, "volume_Å3_per_atom": 14.5, "magnetic_order": "none", "formation_energy_with_spin_orbit_eV_per_atom": -2.026, "band_gap_with_spin_orbit_eV": 2.43, "least_direct_gap_with_spin_orbit_eV": 2.43, "dimensions_of_bonding": 3, "is_polar": false, "nearest_neighbours_Å": {"Pd–O": 2.01, "Sn–O": 2.04, "Sr–O": 2.44}, "neighbours": {"Sr": "6 O (3 at 2.44, 1 at 2.62 and 2 at 2.63 Å) [distorted SrO₆ trigonal prism; 1 more O at 3.39 Å]", "Pd": "6 O at 2.01 Å [PdO₆ octahedron, angles 83 to 97°]", "Sn": "6 O (2 at 2.04, 2 at 2.05 and 2 at 2.18 Å) [SnO₆ octahedron, angles 79 to 102°]", "O1": "1 Pd at 2.01 Å, 2 Sn at 2.18 Å and 1 Sr at 2.62 Å", "O2": "2 Sn at 2.05 Å (97° apart) and 1 Sr at 2.44 Å", "O3": "1 Pd at 2.01 Å, 1 Sn at 2.04 Å (Pd–O–Sn 101°) and 2 Sr at 2.44 and 2.63 Å"}, "shortest_distances_of_other_pairs_Å": {"Sn–Sn": 3.09, "Pd–Sn": 3.12, "Sr–Sn": 3.6, "Sr–Pd": 3.69, "Sr–Sr": 3.8}, "lowest_mixture_of_other_formulas": [{"formula": "SrSnO3", "space_group": "Pnma", "share_of_atoms": 0.513, "formation_energy_eV_per_atom": -2.482, "structure_is_from": "the Materials Project"}, {"formula": "Sr2Pd3O8", "space_group": "C2/m", "share_of_atoms": 0.333, "formation_energy_eV_per_atom": -1.389, "structure_is_from": "Alexandria"}, {"formula": "SnO2", "space_group": "P4_2/mnm", "share_of_atoms": 0.154, "formation_energy_eV_per_atom": -1.869, "structure_is_from": "the Materials Project"}], "energy_above_that_mixture_meV_per_atom": -5}, "structure": {"cell": {"a": 11.816, "b": 6.421, "c": 5.283, "beta": 109.82}, "sites": [["Sr", "4i", 0.2807, 0, 0.8412], ["Pd", "2a", 0, 0, 0], ["Sn", "4h", 0, 0.2597, 0.5], ["O", "4i", 0.0944, 0, 0.3967], ["O", "4i", 0.3891, 0, 0.5224], ["O", "8j", 0.1002, 0.2134, 0.8951]], "relaxed_in": "r²SCAN", "before_relaxation": {"source": "a guess, made by putting other elements into another crystal's structure, and relaxing or resizing it with learned potentials", "space_group": "C2/m", "cell": {"a": 11.846, "b": 6.429, "c": 5.269, "beta": 110.15}, "sites": [["Sr", "4i", 0.2802, 0, 0.8392], ["Pd", "2a", 0, 0, 0], ["Sn", "4h", 0, 0.2596, 0.5], ["O", "4i", 0.0949, 0, 0.4011], ["O", "4i", 0.3892, 0, 0.522], ["O", "8j", 0.1011, 0.2133, 0.8971]]}}, "notes_on_the_results": {"notes": ["Through its 6 O, Sr shares edges with 2 Sr, 1 Pd and 2 Sn, and corners with 3 Pd and 4 Sn. Through its 6 O, Pd shares edges with 2 Sr and 4 Sn, and corners with 6 Sr. Through its 6 O, Sn shares edges with 2 Sr, 2 Pd and 2 Sn, and corners with 4 Sr.", "The formation energy is relative to fcc Sr (ferromagnetic in r²SCAN, unlike the real metal; the moments lower that metal by about 8 meV per Sr atom), fcc Pd (ferromagnetic in r²SCAN, unlike the real metal; the moments lower that metal by about 10 meV per Pd atom), grey Sn and O₂ molecules.", "The relaxed crystal is itself among the listed phases, one built by analogy with a form of Sr₂MnSn₂O₈.", "No moments survive from a start with parallel spins.", "The band gap is direct, at the zone-boundary point k = (0, 0, 0.5). The valence bands are as high at a point near k = (0, 0.26, 0.5), to within 0.01 eV. Here k is in the reciprocal axes of the conventional cell."]}, "run_times": {"relaxation_and_ground_state": ["The learned potential PET-MAD, first guess at the structure, which DFT may not use (13 atoms): 12 s on 4 vCPUs (AMD EPYC).", "r²SCAN single point, 3 runs (13 atoms): from 7 s (32 k-points) to 20 s (216 k-points) on 4 vCPUs (AMD EPYC), summing to 39 s.", "r²SCAN relaxation (13 atoms, 48 k-points, 6 steps): 13 s on 4 vCPUs (AMD EPYC).", "r²SCAN single point with band energies (13 atoms, 48 k-points, bands at 117 k-points): 9 s on 16 vCPUs (AMD EPYC).", "r²SCAN single point with band energies, 2 runs (13 atoms, 48 k-points): 11 s (bands at 24 k-points) and 11 s (bands at 29 k-points) on 4 vCPUs (AMD EPYC).", "r²SCAN+SOC single point with band energies (13 atoms, 32 k-points, bands at 13 k-points): 6 s on 16 vCPUs (AMD EPYC).", "Together these used 9.7 vCPU-minutes."]}}